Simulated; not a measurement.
{"formula": "LaCoNi2Ga4", "space_group": "R-3m", "property": "Bader charges", "method": {"name": "r²SCAN, with Bader's analysis of the density", "program": "our DFT code", "known_error": "In our tests on over 100 crystals, our DFT code's and VASP's mean charges of an element differed by 0.01 e in the median, and by about 0.3 e at most, in perchlorates, where our DFT code's match a calculation with all the electrons."}, "notes": ["Sites are numbered by element in the order of the structure's list, and are given only where an element's atoms differ by 0.05 e or more.", "A Bader charge is not an oxidation state: in a salt it's usually smaller, and in an alloy it also counts how the atoms share the space.", "Our own script averages the atoms' charges, and gives any maximum of the density on a bond between two like atoms of a non-metal or metalloid to those atoms.", "Electrons between the atoms, as in an electride, count as an atom's unless the density has a maximum there.", "The remaining notes are on the crystal's structure and ground state.", "r²SCAN puts the magnetic metals Cr, Fe and Co too low in energy beside many of their compounds, so one that has been made can seem unstable, most of all where that element is among its competing phases.", "r²SCAN can give a metal moments that are too large, or that the real one lacks, and can choose the wrong order."], "caution": "The crystal's structure or ground state is in some doubt; see the notes after the results.", "values": {"mean_charges_e": {"La": 1.42, "Co": -0.19, "Ni": -0.54, "Ga": -0.04}, "charges_of_unlike_sites_e": {"Ga1": 0.27, "Ga2": -0.34}, "mean_basin_volumes_Å3": {"La": 23.8, "Co": 11.9, "Ni": 14.8, "Ga": 15.8}}, "structure": {"cell": {"a": 4.064, "c": 26.902}, "sites": [["La", "3a", 0, 0, 0], ["Co", "3b", 0, 0, 0.5], ["Ni", "6c", 0, 0, 0.2268], ["Ga", "6c", 0, 0, 0.1333], ["Ga", "6c", 0, 0, 0.4091]], "relaxed_in": "r²SCAN", "starting_structure": "a calculated one from the Alexandria database"}, "ground_state": {"method": "r²SCAN", "program": "our DFT code", "energy_above_hull_meV_per_atom": 66, "magnetic_order": "antiferromagnetic"}, "notes_on_the_results": {"notes": ["The remaining notes are on the crystal's structure and ground state.", "In its magnetic order, a distortion strains the crystal by up to 0.3%, which is averaged out in the structure that is given."]}, "run_times": {"this_property": ["Our DFT code, r²SCAN single point with Bader charges (16 atoms, 336 k-points, spin-polarised): 99 s on 16 vCPUs (Intel Xeon)."]}}